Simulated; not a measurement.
{"formula": "CrO2", "space_group": "P4_2/mnm", "property": "relaxed structure and ground state", "method": {"name": "B3LYP", "program": "dft", "in_general": "The crystal is relaxed with density functional theory in a plane-wave PAW code, using B3LYP, a hybrid functional that was fitted to molecules, with a fifth of exact exchange, with spin. DFT starts from a learned potential's guess (PET-MAD or PET-OMat) where that lies near the starting structure, and from the starting structure too where the guess goes far. A few collinear magnetic orders are tried wherever a moment survives, and the relaxation keeps the starting symmetry unless such an order lowers it. All this is at 0 K, for perfectly ordered crystals, without zero-point energy, spin–orbit coupling, a Hubbard U or long-range dispersion forces. Here r²SCAN relaxes each crystal first and searches its magnetic orders. B3LYP then relaxes it again on a coarser k-mesh, and its energy is corrected to the usual mesh by the change that r²SCAN shows between the two. In HSE06, where we tested it, that leaves an error of about 2 meV per atom in an insulator, and up to 20 in a metal. Where both functionals give a crystal no moments and a gap of over 0.15 eV, and r²SCAN shows that the coarser mesh displaces its structure, that is corrected in the same way."}, "notes": ["B3LYP began from r²SCAN's result, and ran on a coarser k-mesh. Its energy is corrected to the usual mesh by the change that r²SCAN shows between the two, which in a metal leaves it uncertain by 5 to 20 meV per atom."], "caution": "Some of these results are doubtful; see the notes after them.", "structure": {"cell": {"a": 4.412, "c": 2.941}, "sites": [["Cr", "2a", 0, 0, 0], ["O", "4f", 0.3, 0.3, 0]], "relaxed_in": "B3LYP", "starting_structure": "a measured one from the Crystallography Open Database", "before_relaxation": {"space_group": "P4_2/mnm", "cell": {"a": 4.421, "c": 2.917}, "sites": [["Cr", "2a", 0, 0, 0], ["O", "4f", 0.301, 0.301, 0]]}}, "values": {"volume_Å3_per_atom": 9.54, "density_g_per_cm3": 4.87, "formation_energy_eV_per_atom": -2.057, "band_gap_eV": 0.0, "magnetic_order": "ferromagnetic", "net_spin_moment_μB_per_formula_unit": 2.0, "largest_atomic_spin_moment_μB": 1.83}, "measured": ["Measured at an unlisted temperature: a = 4.421 Å and c = 2.917 Å (Baur and Khan, Acta Crystallographica B, 1971; COD 9007540). The relaxed volume is 0.4% larger. In the measured cell, the relaxed fractional coordinates put every atom within 0.01 Å of its measured place."], "notes_on_the_results": {"notes": ["Relaxed CrO₂: space group P4_2/mnm, 6 atoms in the primitive cell, 9.54 Å³ per atom, 4.87 g/cm³", "Neighbours: Cr has 6 O (2 at 1.87 and 4 at 1.93 Å) [CrO₆ octahedron, angles 81 to 99°]. O has 3 Cr (1 at 1.87 and 2 at 1.93 Å). The shortest Cr–Cr distance is 2.94 Å.", "Formation energy: −2.057 eV per atom, from antiferromagnetic bcc Cr (space group Im-3m) and O₂ molecules.", "Magnetism: ferromagnetic, with a net moment of 2.00 μB per formula unit (μ₀M = 0.814 T). The moments within atomic spheres, whose radii are about 0.4 of each atom's shortest bond and so grow with it, are Cr 1.83, O −0.11 μB. r²SCAN searched the magnetic orders from 16 collinear starts, and its best with opposed spins was then relaxed in B3LYP too. In B3LYP that lies 23 meV per Cr above parallel spins, give or take 60 on these k-meshes, which is too little to rank them. Only one of the two has a gap, so they may differ in the state of their orbitals and not just in the coupling of their spins. In r²SCAN itself, the best order with opposed spins lies 49 meV per Cr above parallel spins.", "r²SCAN had relaxed the crystal to 9.41 Å³ per atom.", "Band gap (B3LYP): none, so it is a metal. The run keeps the crystal's symmetry, so it would miss a gap that needs orbitals or charges to order."]}, "run_times": {"this_calculation": ["r²SCAN single point, 26 runs: from 3 s (6 atoms, 300 k-points, light settings) to 30 s (24 atoms, 80 k-points, spin-polarised, light settings) on 4 vCPUs, summing to 4.7 min.", "r²SCAN single point, 5 runs (spin-polarised): from 15 s (24 atoms, 390 k-points) to 37 s (24 atoms, 384 k-points) on 16 vCPUs, summing to 2.2 min.", "r²SCAN relaxation (6 atoms, 648 k-points, spin-polarised, 6 steps): 12 s on 4 vCPUs (Intel Xeon).", "r²SCAN relaxation, 5 runs (spin-polarised): from 11 s (12 atoms, 350 k-points, 9 steps) to 33 s (24 atoms, 180 k-points, 6 steps) on 16 vCPUs, summing to 1.7 min.", "r²SCAN+U single point, 27 runs: from 4 s (6 atoms, 384 k-points, spin-polarised, light settings) to 38 s (24 atoms, 100 k-points, spin-polarised, light settings) on 4 vCPUs, summing to 5.1 min.", "r²SCAN+U single point, 2 runs (spin-polarised): 13 s (24 atoms, 128 k-points, light settings) and 18 s (12 atoms, 792 k-points) on 16 vCPUs.", "r²SCAN+U search for the lowest filling of the orbitals, 2 runs (6 atoms, 54 k-points, spin-polarised, light settings): 3 to 7 s each on 4 vCPUs (Intel Xeon).", "B3LYP single point, 5 runs (spin-polarised): from 72 s (6 atoms, 288 k-points) to 31 min (24 atoms, 72 k-points) on 16 vCPUs, summing to 38 min.", "PBEsol+U single point, 13 runs (spin-polarised): from 5 s (6 atoms, 54 k-points) to 20 s (24 atoms, 18 k-points) on 4 vCPUs (Intel Xeon), summing to 2.1 min.", "PBEsol+U search for the lowest filling of the orbitals, 2 runs (spin-polarised, light settings): 9 s (6 atoms, 54 k-points) and 3.4 min (24 atoms, 18 k-points) on 4 vCPUs (Intel Xeon).", "B3LYP single point (24 atoms, 72 k-points, spin-polarised): 61 s on 16 vCPUs (AMD EPYC).", "B3LYP relaxation (6 atoms, 288 k-points, spin-polarised, 5 steps): 3.9 min on 16 vCPUs (AMD EPYC).", "B3LYP relaxation (24 atoms, 72 k-points, spin-polarised, 5 steps): 4.2 min on 16 vCPUs (AMD EPYC).", "Together these used 15 vCPU-hours."]}}